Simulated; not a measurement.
{"formula": "Nb4SnGeC2", "space_group": "P-6m2", "property": "plasma frequency and Fermi velocity", "method": {"name": "r²SCAN", "program": "The DFT code and BoltzTraP2 26.3.1", "known_error": "In our tests on 28 metals, its plasma frequencies missed the measured ones by 13% in the median and were mostly too high, most of all in the magnets Fe and FeSn, at 1.7 and 2.6 times the measured."}, "notes": ["BoltzTraP2 interpolated the bands from 2320 irreducible k-points. The sums over the Fermi surface are at 300 K, without spin–orbit coupling. The plasma frequency is Drude's, unscreened. All electrons are taken to have one mean free path λ, which isn't calculated. Correlations that make electrons heavier are left out.", "The remaining notes are on the crystal's structure and ground state.", "r²SCAN puts grey tin, the reference for Sn, about 0.1 eV per atom too far below white tin, the metal (against the real difference in Mehl et al., arXiv:2010.07168). So a metal's formation energy can be about 0.1 eV too high for each Sn atom, as our fit to measured intermetallics also finds, with a wide scatter. That changes its energy above the hull only where elemental Sn is a competing phase."], "structure": {"cell": {"a": 3.258, "c": 13.157}, "sites": [["Nb", "2g", 0, 0, 0.3507], ["Nb", "2h", "1/3", "2/3", 0.1752], ["Sn", "1a", 0, 0, 0], ["Ge", "1d", "1/3", "2/3", 0.5], ["C", "2i", "2/3", "1/3", 0.2621]], "relaxed_in": "r²SCAN", "starting_structure": "a calculated one from the Open Quantum Materials Database"}, "values": {"plasma_frequency_eV": 4.64, "rms_fermi_velocity_1e5_m_per_s": 4.99, "resistivity_times_mean_free_path_1e-16_ohm_m2": 13.4, "lowest_plasma_frequency_eV": 3.46, "highest_plasma_frequency_eV": 5.14, "resistivity_times_mean_free_path_along_best_axis_1e-16_ohm_m2": 11.0, "resistivity_times_mean_free_path_along_worst_axis_1e-16_ohm_m2": 23.5}, "ground_state": {"method": "r²SCAN", "program": "dft", "energy_above_hull_meV_per_atom": 39, "magnetic_order": "none"}, "notes_on_the_results": {"notes": ["The plasma frequency is 5.14 eV in the ab plane and 3.46 along c, with a root mean square of 4.64. On their own k-mesh, these sums have 0.50 states per eV and atom at the Fermi level.", "The resistivity times λ is 11.0 × 10⁻¹⁶ Ω m² in the ab plane and 23.5 along c, with a harmonic mean of 13.4."]}, "run_times": {"this_property": ["r²SCAN single point with band energies, 2 runs (8 atoms, 432 k-points): 19 s (bands at 72 k-points) and 20 s (bands at 132 k-points) on 4 vCPUs (AMD EPYC).", "r²SCAN single point with band energies, 8 runs (8 atoms, 432 k-points): from 10 s (bands at 320 k-points) to 22 s (bands at 1,160 k-points) on 16 vCPUs (AMD EPYC), summing to 2.2 min.", "BoltzTraP2, band interpolation and Boltzmann transport, 5 runs (8 atoms, 5 bands): from 7 s (72 irreducible k-points) to 59 s (2,320 irreducible k-points) on 4 vCPUs (AMD EPYC), summing to 93 s.", "Together these used 44 vCPU-minutes."]}}